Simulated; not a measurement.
{"fragment": "SiH2I2", "formula": "SiH2I2", "face": "NiSi(111)", "about": "Part of a network of reactions for the thermal atomic layer deposition of NiSi on itself. The slab was cut from the crystal at rev-vdW-DF2's lattice (a = 5.156, b = 3.364, c = 5.600 Å), and is 8.2 Å thick, with its lowest 57% of atoms held and Ni and Si outermost. In rev-vdW-DF2 it had the lowest surface energy, by only 1 to 3%, of 39 endings of 9 low-index faces that aren't polar, each in its smallest cell, at chemical potentials midway between those of the film's equilibria with its two neighbouring solids. In rev-vdW-DF2's tests of this slab with Cl, CO and an adatom, a finer k-mesh than the energies' moved an energy of adsorption by up to 0.01 eV (0.8%), a wider cell (where the site was the same) by 0.009 eV (0.7%), and more held layers by 0.03 eV (2.3%), where the percentages are of those energies' mean size.", "method": "Plane-wave PAW DFT. rev-vdW-DF2 made the structures and vibrations, from starts that learned potentials proposed, and r²SCAN+rVV10, optB88-vdW and RPBE are single points on those structures. optB88-vdW is close kin to rev-vdW-DF2, so their agreement shows little, and RPBE has no dispersion, so it binds large fragments too weakly. A star marks what is adsorbed. Each fragment is alone in its cell on a clean face, where a film that grows is crowded and rough. Energies are electronic, with no zero-point energy unless they say so. The slab is Ni42Si48, with its lowest 51 atoms held, in a cell of 1.16 nm² by 27.5 Å, with a dipole correction. Its k-mesh is 2×2 shifted for structures and 3×3 shifted for energies, which are extrapolated from a Gaussian smearing of 0.2 eV. Each energy had a search for lower electronic states. rev-vdW-DF2's also tested for a magnet, and the other methods have spin only where it found one. Free molecules and solids were relaxed in rev-vdW-DF2 too, in cells and meshes of their own, and each method has one cutoff for them and the slab. Atoms count as bonded within 1.22 times the sum of their covalent radii plus 0.1 Å, and hollows of different stacking aren't told apart. Wavenumbers are with the slab held still, so by the reduced mass the stretch of a bond to one of its atoms is too low, by up to about half where that atom is much the lighter.", "search": "The learned potential PET-MAD relaxed 112 starts, which were made by bringing the free molecule down onto the face, and as that could put its centre on the slab, 48 more that were docked. It then tried 64 changes to the lowest. Another learned potential relaxed 144 more starts. DFT relaxed 3 of the proposed structures.", "known_errors": ["Against 9 binding energies of H, O and small molecules on Ru, Rh and Ir, derived from measurements, the mean absolute error was 0.33 eV (29% of the mean size) in rev-vdW-DF2, 0.49 (43%) in r²SCAN+rVV10, 0.33 (29%) in optB88-vdW and 0.29 (25%) in RPBE. In rev-vdW-DF2, all of them were too strong. RPBE's error is mostly that of NH₃ and two alkanes, which it binds too weakly or not at all. In rev-vdW-DF2, 7 differences between them of over 0.2 eV (0.61 on average) were 25% off, and 100% had the right sign. So rev-vdW-DF2 missed our pass mark (0.2 eV and 25%, with differences under 50% off and 85% right in sign). Trends between faces are barely tested. No measured case had a halogen, a precursor or a large ligand, or was on Mo or a compound.", "A random 75 early fragments were searched again, about three times as hard and from another seed. In rev-vdW-DF2 that found a state over 0.1 eV lower (3% of a mean formation energy) in 6 of them, by at most 0.8 eV. The larger ones among them had had about 50 to 65 starts on PET-MAD, where later ones have 112."], "first_starts_that_became_something_else_on_PET-MAD": {"SiI* + 2 H* + I*": 3, "SiHI2* + H*": 2}, "adsorption_energy_eV": {"reaction": "SiH2I2(g) → SiH2I2*", "rev-vdW-DF2": -0.68, "r²SCAN+rVV10": -0.73, "optB88-vdW": -0.75, "RPBE": 0.23, "range": "0.98 eV, 164% of their mean size (0.07 eV without RPBE)", "signs": "differ, but only by RPBE's"}, "formation_energy_eV": {"reaction": "2 HI(g) + SiH4(g) → SiH2I2* + 2 H2(g)", "rev-vdW-DF2": -2.01, "r²SCAN+rVV10": -2.13, "optB88-vdW": -2.12, "RPBE": -1.0, "range": "1.13 eV, 62% of their mean size (0.12 eV without RPBE)", "signs": "agree"}, "desorption": {"about": "Whole, by detailed balance with an ideal gas, assuming that every collision sticks with no barrier, on 15 sites a nm². It may react sooner. The adsorbate's atoms vibrate harmonically on a rigid slab, with imaginary modes and those under 50 cm⁻¹ raised to that, which understates the entropy of what is loosely bound.", "°C": [200, 300, 400], "rev-vdW-DF2_zero_point_change_on_adsorbing_eV": 0.01, "free_energy_of_adsorption_at_10_Pa_eV": {"rev-vdW-DF2": [0.6, 0.86, 1.11], "r²SCAN+rVV10": [0.55, 0.8, 1.05], "optB88-vdW": [0.53, 0.78, 1.03]}, "log10_rate_constant_per_s": {"rev-vdW-DF2": [10.1, 11.2, 11.9], "r²SCAN+rVV10": [9.6, 10.7, 11.5], "optB88-vdW": [9.3, 10.5, 11.3], "range": [0.8, 0.7, 0.6]}, "unbound_at_this_structure_or_too_weakly_bound_for_a_rate_in": ["RPBE"]}, "in_rev-vdW-DF2": {"bonded": "I to 1 Si", "bonds_to_the_slab_Å": {"I5–Si(s)": [3.08]}, "own_bonds_Å": {"I1–Si2": 2.45, "Si2–H3": 1.49, "Si2–H4": 1.49, "Si2–I5": 2.5}, "bader_charge_e": 0.07, "bader_charges_e": {"I1": -0.49, "Si2": 2.23, "H3": -0.62, "H4": -0.61, "I5": -0.43}, "work_function_eV": {"clean": 4.92, "with_it": 4.32}, "largest_move_of_a_slab_atom_Å": 0.11, "wavenumbers_cm-1": "12 19 24 31 39 68 83 296 361 447 631 732 844 2136 2184", "structure_Å": "I1 0.00 0.00 3.11; Si2 -2.25 -0.89 3.45; H3 -2.49 -1.15 4.89; H4 -2.44 -2.08 2.57; I5 -4.02 0.73 2.75; Si(s) -2.92 0.35 -0.10"}, "doubts": ["Some of these results are doubtful; see the notes after them."], "notes_on_the_results": {"doubts": ["In DFT 1 of its 3 starts didn't stay whole, and the lowest of those became SiH2I* + I*, so this minimum may be a high and short-lived one, whose energy is no guide to how strongly the face binds it."]}, "run_times": ["a search for a fragment's poses with the learned potential PET-MAD (95 atoms): 556 s on 16 vCPUs (AMD EPYC).", "relaxations with a learned potential, and not DFT (95 atoms): 14 s on one shared H100.", "rev-vdW-DF2 relaxation of a slab, 4 runs (90 to 95 atoms): 40 to 188 s each on 16 vCPUs (AMD EPYC).", "rev-vdW-DF2 single point on a slab, with a search for lower electronic states, 3 runs (90 to 95 atoms): 25 to 343 s each on 16 vCPUs (AMD EPYC).", "r²SCAN+rVV10 single point on a slab, with a search for lower electronic states, 2 runs (90 to 95 atoms): 124 to 171 s each on 16 vCPUs (AMD EPYC).", "optB88-vdW single point on a slab, with a search for lower electronic states, 2 runs (90 to 95 atoms): 38 to 48 s each on 16 vCPUs (AMD EPYC).", "RPBE single point on a slab, with a search for lower electronic states, 2 runs (90 to 95 atoms): 34 to 40 s each on 16 vCPUs (AMD EPYC).", "rev-vdW-DF2 force constants of an adsorbate by finite differences in the DFT code (95 atoms): 359 s on 16 vCPUs (AMD EPYC)."]}